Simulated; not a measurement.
{"formula": "NaLi3SiO4", "space_group": "I4_1/a", "property": "point defect", "of": {"defect": "Mg on Li's site", "site": ["Li", "16f", 0.03, 0.0895, 0.5632]}, "method": {"name": "r²SCAN supercell at one k-point, searched from several starting structures in PBEsol, corrected for its size, and set against HSE06's band edges", "program": "VASP 6.6.1, with our DFT code for the band edges and the permittivity, and pydefect 0.10.1 for the correction"}, "notes": ["The remaining notes are on the crystal's structure and ground state.", "The gap in r²SCAN is typically 20 to 30% too narrow, by our tests."], "caution": "Some of these results are doubtful; see the notes after them.", "structure": {"origin_choice": 2, "cell": {"a": 10.731, "c": 12.571}, "sites": [["Na", "16f", 0.2214, 0.0136, 0.4046], ["Li", "16f", 0.0003, 0.385, 0.3212], ["Li", "16f", 0.0201, 0.092, 0.056], ["Li", "16f", 0.03, 0.0895, 0.5632], ["Si", "16f", 0.0383, 0.0691, 0.8054], ["O", "16f", 0.0397, 0.3982, 0.9138], ["O", "16f", 0.0519, 0.4234, 0.7009], ["O", "16f", 0.0829, 0.4235, 0.1834], ["O", "16f", 0.0951, 0.4138, 0.453]], "relaxed_in": "r²SCAN", "starting_structure": "a measured one from the Crystallography Open Database"}, "values": {"host_band_gap_eV": 6.47, "stable_charges": [1, 0], "further_charges_may_be_stable": true, "transition_levels": [{"charges": "+1/0", "above_valence_band_eV": null, "below_conduction_band_eV": null}], "formation_energy_with_fermi_level_at_valence_band_top_eV": {"+1": -3.73, "0": null}, "formation_energy_with_fermi_level_in_mid_gap_eV": -0.5, "growth_for_these_energies": {"favours_the_defect": "most", "chemical_potentials_from_elements_at_0_K_eV": {"Mg": -0.9, "Li": -0.77}, "in_equilibrium_with": ["elemental Si", "solid MgO from the Materials Project", "solid NaSi from the Materials Project", "solid Na₂MgSiO₄ from the Materials Project"]}}, "ground_state": {"method": "r²SCAN", "program": "our DFT code", "energy_above_hull_meV_per_atom": 0, "magnetic_order": "none"}, "notes_on_the_results": {"notes": ["Charges from +1 to −1 were calculated, in a supercell of 72 atoms whose images lie 9.9 Å apart. There, at one mean-value k-point, away from Γ, VASP relaxed 13 defect structures with PBEsol, and then, with r²SCAN, the best at each charge that the defect held. A relaxation stops, often at its first step in the second functional, once it is predicted to gain under 4 meV more in the first or 8 meV in the second, and that gain is counted. One that runs out of steps may have up to 50 meV left. The size correction (after Kumagai and Oba) uses a static permittivity of 7.4 to 8.1 by axis. Of three sites it is on the one that is lowest at a charge of +1, by 0.07 and 0.24 eV in PBEsol. Its other charges were started only there, and on another site its levels may differ.", "Aligned by the mean electrostatic potential, HSE06's valence-band top lies 0.82 eV below r²SCAN's, and its conduction-band bottom 0.20 eV above r²SCAN's, whose gap is 5.46 eV with the supercell's settings. Unless it is said below, a deep level stays put while those edges move, so its depth changes by that edge's shift.", "The level (+1/0) isn't settled: at a charge of 0, the search for a trapped electron found only one that has at most a quarter of its orbital on any one atom, and whose depth this method can't give. Such a carrier can still be a small polaron that one atom shares with its neighbours. By r²SCAN or r²SCAN+rVV10, with the self-interaction taken out, most that we examined had over two thirds of their orbital on seven atoms. Whatever that state's energy, the charges +1 and −1 cross 6.41 eV above the valence-band top and 0.07 eV below the conduction-band bottom, so the donor level is at least that deep.", "At a charge of +1, it has 4 O at 1.93 to 1.98 Å, where Li had 4 O at 1.93 to 2.02 Å. At a charge of −1, it has 4 O at 2.00 to 2.11 Å, where Li had 4 O at 1.93 to 2.02 Å.", "These further numbers aren't settled. At a charge of 0 the search for a trapped electron found one that is bound by 0.93 eV, but only 21% of it lies on its leading atom. The distortion that traps the electron costs 2.27 eV, so that its light would peak at 3.28 eV.", "Whether a charge more negative than 0 is stable isn't known, since that turns on an energy that this method can't give.", "These numbers aren't settled, and are only for information. With the Fermi level at the valence-band top, the formation energy came out at 2.61 eV or less at a charge of 0 and 9.08 eV at −1. A bound isn't a run's energy, but that of the next charge with a weakly bound carrier added.", "O₂ is taken as no richer than at 1000 K and 1 bar, and all else is at 0 K. With the Fermi level less than 3.73 eV above the valence-band top its energy is below zero, so it would form until it had pushed the Fermi level back.", "Only the nearest neighbours are listed, so longer bonds may be left out. HSE06 often makes so wide a gap too narrow, by a few tenths of an eV or, in the widest, by over 2 eV, so levels may lie further from one edge or both than is given, and one just inside the true gap may be missed. The edges' error also passes into the formation energies of charged states, and of those with a shallow or localised carrier."], "on_the_method": {"known_error": "Twenty donors' levels were 0.15 eV from measured ones on average, but the seven deeper than 0.1 eV were 0.4 off and the worst 1.4; formation energies were 0.5 eV off for Schottky and Frenkel pairs, nearly all in halides, and a like calculation of neutral oxygen vacancies was 0.8 eV off."}}, "run_times": {"this_property": ["Our DFT code, r²SCAN single point (72 atoms, 16 k-points): 7 s on 16 vCPUs (AMD EPYC).", "Our DFT code, HSE06 single point with band energies (72 atoms, 2×2×2 k-mesh, bands at 2 k-points): 4.9 min on 16 vCPUs (AMD EPYC).", "Our DFT code, r²SCAN single point with band energies (72 atoms, 3×3×3 k-mesh, bands at 4 k-points): 11 s on 16 vCPUs (AMD EPYC).", "Our DFT code, r²SCAN DFPT Γ-point phonons, permittivity and Born charges with their ground state (72 atoms, 16 k-points, further k-points of its own for the field's response): 4.5 min on 16 vCPUs (AMD EPYC).", "pydefect, finite-size charge corrections, 15 runs: 3 to 4 s each on 4 vCPUs (AMD EPYC), summing to 46 s.", "Its runs, timed or not, include those on the perfect crystal, and any on an element, but not those behind its hull of competing phases."]}}